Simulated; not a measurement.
{"formula": "Nd2Fe2O3Se2", "space_group": "I4/mmm", "property": "magnetic ordering temperature, exchange couplings and magnons", "method": {"name": "r²SCAN fit to collinear orders' energies, with a classical Monte Carlo", "program": "Our DFT code and UppASD 6.0.2", "known_error": "On insulators in our tests, it came within a quarter of the measured ordering temperature for 8 of 17, and was mostly too high."}, "notes": ["The couplings are from the energies of collinear orders, with the relaxed crystal held. 13 runs were made, in cells of up to 36 atoms. The k-meshes have 32 to 147 points.", "The Curie–Weiss temperature is much rougher than an ordering temperature, and can have the wrong sign where couplings compete.", "A coupling's neighbours are the number of such pairs that an atom of its first site has, on average.", "With the same couplings, quantum spins S would have mean-field and Curie–Weiss temperatures (S + 1)/S times as large as these classical ones.", "For Cr, Mn, Fe and Ni, r²SCAN's couplings are about 1.2 to 2.2 times too strong (judging by Alaei et al., arXiv:2504.15764). Classical spins order too low, which partly hides that in the temperature.", "The remaining notes are on the crystal's structure and ground state.", "Nd is calculated as trivalent, with its 4f electrons held in the core, so their moment and levels are left out. Its PAW file is pslibrary's, regenerated with an added f projector that was set by agreement with VASP.", "r²SCAN can choose the wrong magnetic order, or give one to a crystal that really has none.", "r²SCAN puts the magnetic metals Cr, Fe and Co too low in energy beside many of their compounds, so this crystal's energy above the hull may be too high."], "caution": "Some of these results are doubtful; see the notes after them.", "values": {"neel_temperature_without_4f_moments_K": 98, "mean_field_temperature_without_4f_moments_K": 259, "curie_weiss_temperature_without_4f_moments_K": -75, "model_keeps_the_order": true, "magnon_bandwidth_meV": 47, "fastest_magnon_speed_km_per_s": 12, "mean_spins_with_what_they_induce_μB": {"Fe": 4.0}, "chief_couplings": [{"pair": "Fe–Fe", "distance_Å": 2.84, "neighbours": 4, "spins": "half opposed", "J_meV": -1.8}, {"pair": "Fe–Fe", "distance_Å": 4.02, "neighbours": 2, "spins": "opposed", "J_meV": -22.1}, {"pair": "Fe–Fe", "distance_Å": 4.02, "neighbours": 2, "spins": "parallel", "J_meV": 13.7}, {"pair": "Fe–Fe", "distance_Å": 5.69, "neighbours": 4, "spins": "opposed", "J_meV": 1.2}]}, "structure": {"cell": {"a": 4.021, "c": 18.731}, "sites": [["Nd", "4e", 0, 0, 0.1863], ["Fe", "4c", 0, 0.5, 0], ["O", "2a", 0, 0, 0], ["O", "4d", 0, 0.5, 0.25], ["Se", "4e", 0, 0, 0.403]], "relaxed_in": "r²SCAN", "starting_structure": "a calculated one from the Materials Project"}, "measured": ["The measured magnetic order of its Fe atoms is antiferromagnetic, in a non-collinear 2-k pattern, at 1.5 K, by neutron diffraction, on a powder (McCabe et al., arXiv:1410.4990, 2014).", "The measured Néel temperature of its Fe atoms is 88.3 K, by Mössbauer spectroscopy (quoted by Günther et al., arXiv:1404.0249, 2014).", "A real order can be non-collinear, or repeat over a longer distance than any of the few arrangements that are calculated."], "ground_state": {"method": "r²SCAN", "program": "our DFT code", "energy_above_hull_meV_per_atom": 47, "magnetic_order_without_4f_moments": "antiferromagnetic"}, "notes_on_the_results": {"notes": ["Those differ slightly, which adds to the error of any difference between the runs, and can by itself fail a check.", "They are fitted to E = −Σ J e·e over pairs of unit vectors, so a positive J favours parallel spins. There are 5 couplings, out to 9.4 Å, which take in those of longer bonds. Of the couplings, 1 is too small to tell from none, and taken as none. The fit has no separate term for one bond within that reach, at 6.36 Å, so its coupling is either missing or taken in by others. The fit misses the energies by 1.0 meV per spin, where those energies span 55 meV per spin. So large a misfit could hide weak couplings that matter, so the results are rough. The 4f spins of Nd are left out, since those electrons are held in the core. So these results are for the other spins alone. In the real crystal the 4f spins couple to those, which can change the order, its temperature and its magnons, most where the other spins' own couplings are weak.", "All of one atom's couplings add up to: Fe +66.9 meV. In such a sum each counts as positive where it favours this order. In the model, parallel spins lie 43 meV per spin above this order, with the structure held.", "In the model this order is stable against every small turn, so no spiral, canting or other order lies lower.", "In one direction its order has next to no stiffness, since its layers or chains are hardly coupled or since couplings cancel, and a lone layer or chain of such spins never quite orders. So the Monte Carlo's figure is only an estimate: the temperature at which the order spreads across the finite sample that was simulated, or across one of its layers. Whether and where the real crystal orders would depend on its anisotropy and on quantum fluctuations, which are left out.", "The magnons are from linear spin-wave theory without anisotropy. The lowest branch's long waves travel at up to 9.1 km/s. Another branch, with little or no gap, reaches 12 km/s, by the same theory in our own scripts. The second is taken as the magnons' speed.", "The remaining notes are on the crystal's structure and ground state.", "Without a U, the gap in r²SCAN of a compound with moments on an open d shell can be several times too narrow."]}, "run_times": {"this_property": ["Our DFT code, r²SCAN single point, 2 runs (spin-polarised): 27 s (18 atoms, 80 k-points) and 29 s (36 atoms, 32 k-points) on 16 vCPUs (AMD EPYC).", "Our DFT code, r²SCAN single point, 4 runs (spin-polarised): from 17 s (9 atoms, 147 k-points) to 37 s (18 atoms, 75 k-points) on 4 vCPUs (AMD EPYC), summing to 1.8 min.", "Our DFT code, r²SCAN single point, 4 runs (spin-polarised): from 22 s (9 atoms, 147 k-points) to 66 s (18 atoms, 75 k-points) on 4 vCPUs (AMD EPYC), summing to 2.7 min.", "Our DFT code, r²SCAN single point, 3 runs (spin-polarised): from 28 s (18 atoms, 80 k-points) to 56 s (36 atoms, 32 k-points) on 16 vCPUs (AMD EPYC), summing to 1.9 min.", "UppASD, classical Heisenberg Monte Carlo temperature scan with the model's ground state and spin waves (8 spins and 48 couplings per cell, supercells of some thousands of spins): 57 s on 16 vCPUs (AMD EPYC).", "Together these used 80 vCPU-minutes."]}}